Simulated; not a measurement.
{"formula": "TlSr2TaO6", "space_group": "P2_1/c", "property": "relaxed structure and formation energy", "method": {"name": "r²SCAN", "program": "our DFT code", "known_error": "On oxides and halides in our tests, it missed measured formation enthalpies by 0.07 eV per atom and volumes by 1% on average. Its competing phases and elements may have used any of our builds. Put on one zero, their energies agreed within 0.13 meV per atom in nine of ten, but about one magnetic run in fifty ended in another state."}, "notes": ["A learned potential took the relaxation's first steps, and DFT finished it. No distortion of lower symmetry was looked for, except any that an order of spins or orbitals brings, so the crystal may be unstable against one.", "The values with spin–orbit coupling rest on a further run, with no atom moved. All the others leave it out. In our tests on six compounds, our DFT code and VASP differed by 0.01 eV per atom on average in the coupling's effect on the formation energy.", "The hull is built from a list of measured and predicted phases of these elements, in the same method. Most of those were relaxed by a learned potential and then loosely by DFT, which in a few left the potential's cell as it was.", "In our tests the cohesive energies of 22 transition metals missed by 0.4 eV per atom on average, and a compound carries its elements' errors in proportion.", "Without spin–orbit coupling, which lowers free atoms of Tl, Pb, Bi and Po, the cohesive energy is too high.", "A label such as O1 counts that element's sites, in the structure's order.", "Our list of phases has no other structure of this formula, so none was compared.", "The gap in r²SCAN is typically 20 to 30% too narrow, by our tests."], "structure": {"cell": {"a": 5.786, "b": 5.888, "c": 10.042, "beta": 125.12}, "sites": [["Tl", "2a", 0, 0, 0], ["Sr", "4e", 0.2583, 0.0415, 0.749], ["Ta", "2d", 0.5, 0, 0.5], ["O", "4e", 0.1818, 0.0274, 0.2662], ["O", "4e", 0.2653, 0.693, 0.0413], ["O", "4e", 0.358, 0.2255, 0.0479]], "relaxed_in": "r²SCAN", "before_relaxation": {"source": "a calculated one from the Alexandria database", "space_group": "P2_1/c", "cell": {"a": 5.836, "b": 5.96, "c": 10.147, "beta": 125.08}, "sites": [["Tl", "2a", 0, 0, 0], ["Sr", "4e", 0.2586, 0.0436, 0.7484], ["Ta", "2d", 0.5, 0, 0.5], ["O", "4e", 0.1795, 0.0305, 0.2672], ["O", "4e", 0.2653, 0.6913, 0.0421], ["O", "4e", 0.3626, 0.2257, 0.0506]]}}, "values": {"formation_energy_eV_per_atom": -2.677, "energy_above_hull_meV_per_atom": 0, "cohesive_energy_eV_per_atom": 5.74, "band_gap_eV": 2.8, "gap_is_direct": false, "least_direct_gap_eV": 3.11, "density_g_per_cm3": 7.79, "volume_Å3_per_atom": 13.99, "magnetic_order": "none", "formation_energy_with_spin_orbit_eV_per_atom": -2.666, "band_gap_with_spin_orbit_eV": 2.75, "least_direct_gap_with_spin_orbit_eV": 3.09, "dimensions_of_bonding": 3, "is_polar": false, "nearest_neighbours_Å": {"Ta–O": 1.99, "Tl–O": 2.25, "Sr–O": 2.49}, "neighbours": {"Tl": "6 O (4 at 2.25 and 2 at 2.27 Å) [TlO₆ octahedron]", "Sr": "8 O at 2.49 to 2.92 Å [2 more O at 3.35 to 3.40 Å]", "Ta": "6 O at 1.99 Å [TaO₆ octahedron]", "O1": "1 Ta at 1.99 Å, 1 Tl at 2.25 Å and 2 Sr at 2.49 and 2.60 Å", "O2": "1 Ta at 1.99 Å, 1 Tl at 2.25 Å (Ta–O–Tl 154°) and 3 Sr (1 at 2.52, 1 at 2.79 and 1 at 2.88 Å)", "O3": "1 Ta at 1.99 Å, 1 Tl at 2.27 Å and 3 Sr (1 at 2.52, 1 at 2.76 and 1 at 2.92 Å)"}, "shortest_distances_of_other_pairs_Å": {"Tl–Sr": 3.39, "Sr–Ta": 3.4}, "lowest_mixture_of_other_formulas": [{"formula": "Sr5Ta4O15", "space_group": "P-3c1", "share_of_atoms": 0.4, "formation_energy_eV_per_atom": -3.329, "structure_is_from": "the Materials Project"}, {"formula": "Tl2SrO4", "space_group": "Pnma", "share_of_atoms": 0.35, "formation_energy_eV_per_atom": -1.486, "structure_is_from": "the Materials Project"}, {"formula": "Sr4Ta2O9", "space_group": "P2_1/c", "share_of_atoms": 0.25, "formation_energy_eV_per_atom": -3.276, "structure_is_from": "Alexandria"}], "energy_above_that_mixture_meV_per_atom": -7}, "notes_on_the_results": {"notes": ["Through its 6 O, Tl shares faces with 2 Sr, edges with 4 Sr, and corners with 2 Sr and 6 Ta. Through its 8 O, Sr shares faces with 1 Tl and 1 Ta, edges with 2 Tl, 4 Sr and 2 Ta, and corners with 1 Tl, 6 Sr and 1 Ta. Through its 6 O, Ta shares faces with 2 Sr, edges with 4 Sr, and corners with 6 Tl and 2 Sr.", "The formation energy is relative to hcp Tl, fcc Sr (ferromagnetic in r²SCAN, unlike the real metal; the moments lower that metal by about 8 meV per Sr atom), bcc Ta and O₂ molecules.", "The relaxed crystal is itself among the listed phases, one from Alexandria.", "No moments survive from a start with parallel spins.", "The band gap is indirect, from the zone-boundary point k = (0.5, 0, 0) to Γ. The least direct gap lies at Γ. Here k is in the reciprocal axes of the conventional cell."]}, "run_times": {"relaxation_and_ground_state": ["The learned potential PET-MAD, first guess at the structure, which DFT may not use (20 atoms): 10 s on 4 vCPUs (AMD EPYC).", "Our DFT code, r²SCAN single point, 2 runs (20 atoms): 16 s (24 k-points) and 34 s (36 k-points, spin-polarised) on 4 vCPUs (Intel Xeon).", "Our DFT code, r²SCAN single point (20 atoms, 150 k-points): 17 s on 16 vCPUs (Intel Xeon).", "Our DFT code, r²SCAN relaxation (20 atoms, 36 k-points, 4 steps): 16 s on 16 vCPUs (Intel Xeon).", "Our DFT code, r²SCAN single point with band energies, 2 runs (20 atoms, 36 k-points): 7 s (bands at 96 k-points) and 9 s (bands at 45 k-points) on 16 vCPUs.", "Our DFT code, r²SCAN+SOC single point with band energies (20 atoms, 24 k-points, bands at 13 k-points): 8 s on 16 vCPUs (AMD EPYC).", "Together these used 19 vCPU-minutes."]}}